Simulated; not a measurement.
{"formula": "InSb", "space_group": "F-43m", "property": "relaxed structure and ground state", "method": {"name": "AM05", "program": "VASP 6.6.1", "in_general": "The crystal is relaxed with density functional theory in VASP, a plane-wave PAW code, using AM05, a GGA functional, with spin. DFT starts from a learned potential's guess (PET-MAD or PET-OMat) where that lies near the starting structure, and from the starting structure too where the guess goes far. A few collinear magnetic orders are tried wherever a moment survives, and the relaxation keeps the starting symmetry unless such an order lowers it. All this is at 0 K, for perfectly ordered crystals, without zero-point energy, spin–orbit coupling, a Hubbard U or long-range dispersion forces. VASP gives the energies, forces and stresses, and our own optimiser moves the atoms and the cell, with the stress corrected for the finite cutoff."}, "structure": {"cell": {"a": 6.539}, "sites": [["In", "4a", 0, 0, 0], ["Sb", "4c", 0.25, 0.25, 0.25]], "relaxed_in": "AM05", "starting_structure": "a measured one from the Crystallography Open Database", "before_relaxation": {"space_group": "F-43m", "cell": {"a": 6.487}, "sites": [["In", "4a", 0, 0, 0], ["Sb", "4c", 0.25, 0.25, 0.25]]}}, "values": {"volume_Å3_per_atom": 34.94, "density_g_per_cm3": 5.62, "formation_energy_eV_per_atom": -0.096, "band_gap_eV": 0.0, "magnetic_order": "none"}, "measured": ["Measured at an unlisted temperature: a = 6.478 Å (Wyckoff, Crystal Structures, volume 1, 1963; COD 9008853). The relaxed volume is 2.9% larger.", "The calculation began from the structure of COD 1538815 (Kolm et al., Physical Review 108, 965, 1957)."], "notes_on_the_results": {"notes": ["Relaxed InSb: space group F-43m, 2 atoms in the primitive cell, 34.94 Å³ per atom, 5.62 g/cm³", "Neighbours: In has 4 Sb at 2.83 Å [tetrahedron]. Sb has 4 In at 2.83 Å [tetrahedron].", "Formation energy: −0.096 eV per atom, from tetragonal In (space group I4/mmm) and rhombohedral Sb (space group R-3m).", "Magnetism: no moments survive from a start with parallel spins.", "Band gap (AM05): none, or under 0.05 eV, as the valence and conduction bands touch or nearly do. The density of states at the Fermi level, averaged over about 0.1 eV, is under 0.02 per eV per atom."]}, "run_times": {"this_calculation": ["VASP, AM05 single point (2 atoms, 4×4×4 k-mesh, spin-polarised, light settings): 23 s on 16 vCPUs (AMD EPYC).", "The learned potential PET-OMat, finite-difference Hessian to precondition DFT's relaxation, 2 runs (2 atoms): 8 to 11 s each on 4 vCPUs (AMD EPYC).", "VASP, AM05 relaxation, 2 runs (2 atoms, 3 steps): 45 s (12×12×12 k-mesh) and 62 s (9×9×9 k-mesh) on 16 vCPUs (AMD EPYC).", "VASP, AM05 single point with band energies (2 atoms, 9×9×9 k-mesh, bands at 256 k-points): 38 s on 16 vCPUs (AMD EPYC).", "Together these used 46 vCPU-minutes."]}}